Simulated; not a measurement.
{"formula": "ZrFe4Si2", "space_group": "Pnnm", "property": "orbital make-up of the electronic states", "method": {"name": "r²SCAN, with Löwdin's projections of the states", "program": "our DFT code", "known_error": "In our tests on 61 crystals, our DFT code and VASP agreed within 0.05 eV on a centre and 1 point on a share nine times in ten, but another choice of orbitals often changes a share by 10 to 60% of itself, and typically moves a centre by 0.1 eV, or by 0.3 for an early metal's d and 0.7 for a metal's p."}, "notes": ["Our DFT code projects the states on free atoms' orbitals, made orthogonal by Löwdin's method, and our own script averages over energy, so counts and shares are approximate.", "A shell's centre is the mean energy of the middle 80% of its filled states, over all its element's atoms, and its marks are the means around their 10% and 90% points. Its count includes its share of the bonds, so a formally empty shell has one too.", "Energies are from the Fermi level, and states are counted down to −12 eV, or −17 for Zr 4d and Si 3p. A shell may have gaps between its marks, so its centre is a mean and needn't be a level. Weight in a distant band can pull a mark far out, and the centre too.", "Densities of states are of both spins, and are converged to about 5%, except beside narrow peaks and in dips. Those at the Fermi level are averaged over about 0.1 eV, so beside a steep edge they take in its tail.", "The rest of the states lies in shells that aren't named, such as most elements' outer s, or in no orbital, as between the atoms. Most metals' empty p shells aren't projected on, so their neighbours' counts and shares take in part of that weight.", "The remaining notes are on the crystal's structure and ground state.", "r²SCAN puts the magnetic metals Cr, Fe and Co too low in energy beside many of their compounds, so one that has been made can seem unstable, most of all where that element is among its competing phases.", "r²SCAN can give a metal moments that are too large, or that the real one lacks, and can choose the wrong order."], "structure": {"cell": {"a": 6.434, "b": 7.383, "c": 3.958}, "sites": [["Zr", "2a", 0, 0, 0], ["Fe", "4g", 0.1445, 0.3772, 0], ["Fe", "4g", 0.4309, 0.1512, 0], ["Si", "4g", 0.2564, 0.6875, 0]], "relaxed_in": "r²SCAN", "starting_structure": "a calculated one from the Materials Project"}, "values": {"filled_shells": {"Zr 4d": {"electrons_per_atom": 3.2, "centre_eV": -2.56, "lower_mark_eV": -6.7, "upper_mark_eV": -0.5}, "Fe 3d": {"electrons_per_atom": 6.8, "centre_eV": -2.6, "lower_mark_eV": -4.7, "upper_mark_eV": -0.9}, "Si 3p": {"electrons_per_atom": 3.2, "centre_eV": -3.92, "lower_mark_eV": -6.0, "upper_mark_eV": -1.2}}, "states_at_the_fermi_level_per_eV_per_atom": 0.53, "mean_states_per_eV_per_atom_in_ranges_from_the_fermi_level": {"−1.5 to 0 eV": 0.89, "−0.3 to 0 eV": 0.44, "0 to 0.3 eV": 0.6, "0 to 1.5 eV": 0.61}, "shares_at_the_fermi_level_percent": {"Fe 3d": 62, "Zr 4d": 18, "Si 3p": 12, "the rest": 9}, "states_at_the_fermi_level_per_eV_per_atom_of_its_element": {"Zr 4d": 0.66, "Fe 3d": 0.58, "Si 3p": 0.23}}, "ground_state": {"method": "r²SCAN", "program": "our DFT code", "energy_above_hull_meV_per_atom": 19, "magnetic_order": "ferromagnetic"}, "notes_on_the_results": {"notes": ["Within 1.5 eV of the Fermi level the density of states, per eV and atom and averaged over about 0.1 eV, is highest (1.47) at the lower end of that range. Within 1.5 eV of the Fermi level it is lowest (0.41) at −0.20 eV.", "The remaining notes are on the crystal's structure and ground state.", "The crystal's relaxation began in space group P4_2/mnm with 14 atoms in the primitive cell, and didn't keep that symmetry."]}, "run_times": {"this_property": ["Our DFT code, r²SCAN single point with density of states (14 atoms, 270 k-points, 1,530-point k-mesh for the density of states, spin-polarised): 56 s on 16 vCPUs (AMD EPYC)."]}}